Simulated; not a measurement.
{"formula": "ZrRuC", "space_group": "P-62m", "property": "optical response and colour of a metal", "method": {"name": "r²SCAN", "program": "dft", "known_error": "In our tests on 21 metals, its reflectance near 633 nm missed the measured one by 4 percentage points in the median, but by 19 to 28 in copper, TiN and AuAl₂, and in an earlier test by 38 in VN."}, "notes": ["The spectrum is that of independent particles, without local fields or spin–orbit coupling. The free electrons' damping isn't calculated, but taken as 0.1 eV. The transitions between bands are smeared by 0.1 eV, and their lifetimes, which would smooth peaks and dips, are left out.", "A reflectance is a flat surface's at normal incidence, and the colour is that of its mirror reflection in daylight. They and ε are means over polarisations. The film is free-standing and has that mean ε, and the sunlight is AM1.5G. The sphere is far smaller than the wavelength, and a value for a range is a mean over photon energy. The dip is the lowest clear local minimum from 390 to 750 nm, and its place is only rough.", "The lowest plasmon is taken as the first energy at which ε₁ rises through zero with an ε₂ under 2, or under 5 if that zero is sharp. The strongest peak of energy loss can lie far higher. Over 8 eV ε₁ often grazes zero, so the plasmon can be many eV wide, and another zero could have counted. Its energy hasn't been tested against measurement."], "caution": "Some of these results are doubtful; see the notes after them.", "values": {"unscreened_plasma_energy_of_free_electrons_eV": 4.18, "least_unscreened_plasma_energy_over_polarisations_eV": 1.94, "polarisation_of_plasmon_and_onset": "along c", "lowest_plasmon_eV": 12.31, "interband_onset_eV": null, "reflectance_percent": {"450 nm": 50, "550 nm": 52, "633 nm": 49, "650 nm": 49}, "permittivity_at_633_nm": {"ε1": 19, "ε2": 19}, "dip_in_reflectance": {"wavelength_nm": 740, "reflectance_percent": 46}, "interband_ε2": {"0.5 eV": 12, "0.75 eV": 9.9, "1 eV": 19, "1.25 eV": 14, "1.5 eV": 18, "2 eV": 19, "3 eV": 21, "5 eV": 13}, "colour_CIELAB": {"L*": 77, "a*": -3, "b*": 1, "C*": 3}, "sunlight_absorbed_by_an_opaque_piece_percent": 47, "daylight_through_a_10_nm_film_percent": 17, "width_of_hyperbolic_range_eV": 0.48, "absorption_of_a_small_sphere_in_water_um2_per_um3": {"400 to 700 nm": 8.4, "700 to 1350 nm": 4.6}, "mean_interband_ε2_from_800_to_2500_nm": 14}, "structure": {"cell": {"a": 6.306, "c": 3.302}, "sites": [["Zr", "3f", 0.4124, 0, 0], ["Ru", "3g", 0.761, 0, 0.5], ["C", "1a", 0, 0, 0], ["C", "2d", "1/3", "2/3", 0.5]], "relaxed_in": "r²SCAN", "starting_structure": "a guess, made by putting other elements into a known structure and scaling its cell"}, "ground_state": {"method": "r²SCAN", "program": "dft", "energy_above_hull_meV_per_atom": 331, "magnetic_order": "none"}, "notes_on_the_results": {"notes": ["The free electrons' plasma energy is 4.18 eV (1.9 across c and 6.7 along c). The plasmon is given for light polarised along c, where the crystal conducts best. That polarisation's ε₁ first rises through zero at 1.40 eV, but with an ε₂ of 11 that is too damped to count as a plasmon. The lowest zero that is sharp, or has little loss, is the plasmon at 12.31 eV.", "Up to 8 eV, the mean ε₂ of the transitions between bands has local peaks of 20 at 1.0 eV and 25 at 2.4 eV. For light polarised along c, the ε₂ of the transitions between bands is already over 1 at 0.3 eV, the lowest energy that is looked at, so no onset is given. A clear window, in which it stays under 1 just above the plasmon, is looked for only where the plasmon lies under 5 eV.", "Between 0.5 and 5 eV, a small sphere of it in water absorbs with its most prominent peak at 1.34 eV, where its cross-section for each volume is 6.2 μm² per μm³ and ε is −2.8 + 10i for the polarisation that absorbs most. By 5 eV that cross-section has risen further, to 41. The sphere's plasmon needs ε₁ near −3.5 and a small ε₂.", "From 0.55 eV to 1.03 eV the crystal is hyperbolic: ε₁ is negative for one polarisation and positive for another, and in both larger in size than ε₂. The loss matters least at 0.72 eV, where ε is 26 + 11i across c and −62 + 21i along c. Its lower end is set by the positive ε₁, and just beyond it ε is 13 + 15i across c. Its upper end is set by the positive ε₁, and just beyond it ε is 25 + 26i across c.", "Its free electrons move almost only along one direction. Such a metal often opens a gap by a Peierls distortion, which needs a larger cell or less symmetry than the relaxation allows."]}, "run_times": {"this_property": ["r²SCAN single point with independent-particle optics (9 atoms, 637 k-points, 117 bands, k·p interpolation between the k-points): 65 s on 4 vCPUs (AMD EPYC)."]}}